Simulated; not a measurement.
{"formula": "Ti4VS8", "space_group": "R-3m", "property": "band gap", "method": {"name": "HSE06, without phonons or spin–orbit coupling", "program": "dft", "known_error": "In our tests HSE06 and r²SCAN disagreed on which magnets are half-metals, as on Co₂MnSi and Co₂FeSi, and we have no test of one spin's gap against measurement."}, "notes": ["HSE06 exaggerates a metal's splitting of the spins, and can make a half-metal of one that really has no such gap, or no moments.", "The calculation keeps the crystal's symmetry, so it could miss a gap that needs orbitals or charges to order, or atoms to pair.", "The remaining notes are on the crystal's structure and ground state.", "Without a U, r²SCAN can turn an insulating sulfide or selenide with moments into a metal, as r²SCAN did GaV₄S₈ in our tests, though most such metals had no gap in HSE06 either.", "r²SCAN can give a metal moments that are too large, or that the real one lacks, and can choose the wrong order."], "caution": "Some of these results are doubtful; see the notes after them.", "structure": {"cell": {"a": 6.876, "c": 17.48}, "sites": [["Ti", "3a", 0, 0, 0], ["Ti", "9e", 0.5, 0, 0], ["V", "3b", 0, 0, 0.5], ["S", "6c", 0, 0, 0.2542], ["S", "18h", 0.1664, 0.8336, 0.0823]], "relaxed_in": "r²SCAN", "starting_structure": "a calculated one from the Alexandria database"}, "values": {"band_gap_eV": 0.0, "gap_of_one_spin_eV": 0.86}, "ground_state": {"method": "r²SCAN", "program": "dft", "energy_above_hull_meV_per_atom": 38, "band_gap_eV": 0.0, "magnetic_order": "ferrimagnetic"}, "notes_on_the_results": {"notes": ["It is a half-metal in HSE06: the majority spin has a gap of 0.86 eV, with the Fermi level about 0.6 eV above the gap's lower edge.", "HSE06's state is the lower of two that were found with the d or f orbitals filled differently, by 4 meV per atom.", "In r²SCAN it isn't a half-metal.", "The remaining notes are on the crystal's structure and ground state.", "The crystal lies 38 meV per atom above another structure of this formula, one built by analogy with a form of FeTi₄S₈, in space group C2/m."]}, "run_times": {"this_property": ["HSE06 single point with band energies, 2 runs (13 atoms, 4×4×4 k-mesh, bands at 4 k-points, spin-polarised): 3.9 to 6.0 min each on 16 vCPUs (AMD EPYC).", "PBEsol+U single point, 4 runs (13 atoms, 16 k-points, spin-polarised): 7 to 25 s each on 4 vCPUs (AMD EPYC), summing to 65 s.", "PBEsol+U search for the lowest filling of the orbitals (13 atoms, 16 k-points, spin-polarised, light settings): 13 s on 4 vCPUs (AMD EPYC).", "PBEsol+U single point, 2 runs (13 atoms, 16 k-points, spin-polarised): 17 s each on 4 vCPUs (AMD EPYC).", "Together these used 2.8 vCPU-hours."]}}